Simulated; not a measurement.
{"formula": "Ba2Ca3Rh2", "space_group": "C2/m", "property": "Bader charges", "method": {"name": "r²SCAN, with Bader's analysis of an all-electron density by linearised augmented plane waves (LAPW), on the structure that was relaxed by PAW", "program": "The DFT code, after a first analysis in the DFT code", "known_error": "LAPW is used since a first analysis by PAW showed a very flat density between the atoms. There a small change of the density can create, remove or multiply the electrons outside the atoms, and the DFT code warns that even a small error or strain can change an atom's charge by over 1 e. We give no figure for LAPW's own error, and these values are for one functional, one volume and one k-mesh, and for its default basis. A larger basis can still change or remove a faint maximum."}, "notes": ["Sites are numbered by element in the order of the structure's list, and are given only where an element's atoms differ by 0.05 e or more.", "A Bader charge is not an oxidation state: in a salt it's usually smaller, and in an alloy it also counts how the atoms share the space.", "Our own script averages the atoms' charges, and gives any maximum of the density on a bond between two like atoms of a non-metal or metalloid to those atoms.", "Electrons between the atoms, as in an electride, count as an atom's unless the density has a maximum there."], "structure": {"cell": {"a": 13.041, "b": 4.125, "c": 9.386, "beta": 114.89}, "sites": [["Ba", "4i", 0.3288, 0, 0.2061], ["Ca", "2a", 0, 0, 0], ["Ca", "4i", 0.1316, 0, 0.4178], ["Rh", "4i", 0.3318, 0, 0.7738]], "relaxed_in": "r²SCAN", "starting_structure": "a calculated one from the Alexandria database"}, "values": {"mean_charges_e": {"Ba": 0.79, "Ca": 1.0, "Rh": -2.28}, "charges_of_unlike_sites_e": {"Ca1": 1.16, "Ca2": 0.91}, "mean_basin_volumes_Å3": {"Ba": 35.5, "Ca": 22.7, "Rh": 45.0}}, "ground_state": {"method": "r²SCAN", "program": "dft", "energy_above_hull_meV_per_atom": 66, "magnetic_order": "none"}, "notes_on_the_results": {"notes": ["LAPW finds no maxima of the density that belong to no atom, but a small change of the density could create some.", "A run by PAW on the same build, with a cutoff of 700 eV, has no electrons outside the atoms, and the same charges within 0.01 e."]}, "run_times": {"this_property": ["r²SCAN single point with Bader charges (7 atoms, 432 k-points): 12 s on 16 vCPUs (AMD EPYC).", "r²SCAN all-electron LAPW single point with Bader charges (7 atoms, 432 k-points): 6.6 min on 4 vCPUs (Intel Xeon).", "r²SCAN single point with Bader charges (7 atoms, 432 k-points, 700 eV cutoff): 87 s on 4 vCPUs (Intel Xeon).", "Together these used 35 vCPU-minutes."]}}